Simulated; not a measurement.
{"formula": "Tl6SI4", "space_group": "P4/mnc", "property": "the gap and the moments in a hybrid functional", "method": {"name": "a hybrid functional, starting from the crystal as relaxed in r²SCAN+rVV10", "program": "dft", "settings": {"hybrid": "B3LYP"}, "run_in": "B3LYP", "as_run": ["The DFT code calculated the crystal as relaxed in r²SCAN+rVV10, with no atom moved, in B3LYP, which has 20% exact exchange at every range, with parameters fitted to molecules."], "in_general": "Bands and any moments are made self-consistent in the hybrid from the ground state's magnetic order, with atoms held and without spin–orbit coupling. The less a crystal screens, the more exact exchange it needs. In our tests against 125 nonmagnetic solids' measured gaps, HSE06 was mostly nearer where PBE0 gave under 5 eV, which averaged 0.5 too wide. PBE0 was nearer above. Beyond 6.5 eV both fell short. The DFT code gives the levels and the moments, and our own scripts find the band edges among them.", "caveats": ["Spin–orbit coupling, which is left out, may narrow this gap. In our tests on 202 insulators with thallium, pooled over methods from PBE and r²SCAN to hybrids and G₀W₀, it took 0.15 eV off the gap in the median, and up to 1.0."]}, "notes": ["The DFT code calculated the crystal as relaxed in r²SCAN+rVV10, with no atom moved, in B3LYP, which has 20% exact exchange at every range, with parameters fitted to molecules."], "structure": {"cell": {"a": 9.123, "c": 9.635}, "sites": [["Tl", "4e", 0, 0, 0.2999], ["Tl", "8h", 0.1086, 0.3106, 0], ["S", "2a", 0, 0, 0], ["I", "8g", 0.1623, 0.6623, 0.25]], "relaxed_in": "r²SCAN+rVV10", "starting_structure": "a measured one from the Crystallography Open Database"}, "values": {"band_gap_by_B3LYP_in_eV": 2.51}, "notes_on_the_results": {"notes": ["Band gap (B3LYP): 2.51 eV, direct, at Γ. Spin–orbit coupling, which is left out, may narrow this gap. In our tests on 202 insulators with thallium, pooled over methods from PBE and r²SCAN to hybrids and G₀W₀, it took 0.15 eV off the gap in the median, and up to 1.0. r²SCAN+rVV10's own gap is 1.75 eV, and direct."]}, "run_times": {"this_calculation": ["B3LYP single point with band energies (22 atoms, 3×3×3 k-mesh, bands at 2 k-points): 47 s on 32 vCPUs (AMD EPYC)."]}}